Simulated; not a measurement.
{"film": "amorphous InGaZnO₄ (cooled at 270 K/ps)", "defect": "none", "method": "Plane-wave PAW DFT in VASP 6.6.1, with the potentials In_d, Ga_d_GW, Zn, O and H, at 450 eV, in a periodic amorphous cell of about 72 metal atoms, made self-consistent at the one k-point (¼, ¼, ¼). Each run begins with a rough one in PBEsol, which in a charged cell gives a BRMIX warning, as it starts from neutral atoms. Every run is a single point at a structure that r²SCAN relaxed in our DFT code, in a cell that a learned potential had quenched. r²SCAN and LAK are meta-GGAs, and HSE06 is a screened hybrid. A quadrupole coupling, as NMR sees it, is C_Q = eQV_zz/h, where V_zz is the largest principal value in size of the electric field gradient at the nucleus, with the atoms at rest and no spin. η is that tensor's asymmetry, from 0 to 1, and near 1 the sign of C_Q means little. Q is 2.85783 for ²H, −25.58 for ¹⁷O, 772 for ¹¹⁵In, 107 for ⁷¹Ga and 122 for ⁶⁷Zn, in mb (Pyykkö, Mol. Phys. 116, 1328, 2018), the last good to 8%. The cores are frozen, so their polarisation is left out. Semicore r²SCAN frees the s and p shells under the metals' d shells, with their _sv_GW potentials at 520 eV. In, Ga and Zn count as bonded to O within 2.65, 2.35 and 2.5 Å, and to H within 2.45, 2.2 and 2.25, and H to O within 1.3.", "film's_making": "The film is modelled by 8 cubic, periodic and stoichiometric cells of 168 atoms, with no surface and no hydrogen of their own. A learned potential cooled each from a melt, at 270 K/ps from 1,900 to 700 K, at no pressure. r²SCAN relaxed the cells to zero pressure, though a cube keeps a shear stress of about 1 GPa, and aged them: it put a vacancy (neutral, and +2) or a proton at each O, or a hydride beside each metal atom, relaxed, undid that and relaxed again, and kept any form that was over 0.04 eV lower with no O–O or metal–metal bond. A wider search can still find lower ones. A sputtered or ALD film isn't made so, and its structure may differ.", "known_errors": "Against PySCF's r²SCAN with all electrons in 11 small molecules, the gradients at In, Ga and Zn were on average 10 to 12% too small with the usual potentials, and 2 to 4% with semicore ones, which free the next s and p shells. With either they were about 4% too small at O, and 3% too large at H. In four cells of amorphous InGaZnO₄, semicore potentials raised In's by 10%, Ga's by 9% and Zn's by 4%. No value here is corrected for that. In five defects' cells with the usual potentials, a cutoff of 600 eV or four k-points moved an element's in r²SCAN by under 1% on average. No larger cell was tried, and no second code has repeated a film.", "lab_check": "Against seven measured couplings of Zn, Ga and O in crystalline oxides and hydroxides, r²SCAN's median miss was 20%, which misses our bar of 15%, LAK's 20% and HSE06's 18%. r²SCAN's were 20 to 26% too small at three Ga, 43% at the one Zn, and up to 17% too large at three O. With semicore potentials, which we tried afterwards, its median miss was 18%. We found none at In or H, or in a film.", "series": "Quadrupole couplings: perfect cells of amorphous InGaZnO₄ (cooled at 270 K/ps)", "cell": {"name": "cell 5", "atoms": "In24 Ga24 Zn24 O96", "side_Å": 12.91, "film's_density_g/cm³": 5.75}, "¹¹⁵In": {"columns": "the atom (and its neighbours), its shortest and longest bonds in Å, C_Q in MHz in r²SCAN, LAK, HSE06 and semicore r²SCAN, and η in r²SCAN", "rows": ["0 (4 O) 2.04 2.08 -280 -279 -300 -305 0.41", "1 (6 O) 2.08 2.45 -264 -262 -281 -282 0.74", "2 (5 O) 2.06 2.25 189 189 201 225 0.73", "3 (5 O) 2.10 2.30 201 198 212 223 0.81", "4 (5 O) 2.04 2.38 258 256 273 275 0.27", "5 (5 O) 2.05 2.39 350 347 369 387 0.45", "6 (5 O) 2.06 2.23 367 364 387 406 0.84", "7 (6 O) 2.08 2.37 -127 -126 -136 -143 0.96", "8 (6 O) 2.06 2.49 -226 -226 -237 -247 0.59", "9 (5 O) 2.05 2.34 155 154 165 189 0.64", "10 (5 O) 2.08 2.18 222 218 233 256 0.68", "11 (5 O) 2.09 2.19 -190 -188 -201 -214 0.96", "12 (5 O) 2.09 2.17 237 235 250 263 0.57", "13 (6 O) 2.04 2.36 -147 -146 -155 -156 0.75", "14 (6 O) 2.13 2.35 -94 -93 -99 111 0.99", "15 (6 O) 2.10 2.52 208 206 221 226 0.69", "16 (6 O) 2.15 2.35 -158 -155 -168 -163 0.51", "17 (5 O) 2.04 2.34 -291 -289 -309 -313 0.90", "18 (5 O) 2.07 2.30 183 181 194 209 0.70", "19 (6 O) 2.07 2.31 -161 -161 -169 -176 0.92", "20 (5 O) 2.02 2.31 281 277 297 322 0.88", "21 (5 O) 2.08 2.25 247 243 259 276 0.72", "22 (5 O) 2.06 2.27 -103 -102 -107 -98 0.67", "23 (6 O) 2.12 2.33 -199 -196 -212 -216 0.30"], "mean_size_of_C_Q_MHz": {"all": {"r²SCAN": 214, "LAK": 212, "HSE06": 227, "semicore r²SCAN": 237}, "the 14 with 5 O": {"r²SCAN": 234, "LAK": 231, "HSE06": 247, "semicore r²SCAN": 261}, "the 9 with 6 O": {"r²SCAN": 176, "LAK": 174, "HSE06": 186, "semicore r²SCAN": 191}}}, "⁷¹Ga": {"columns": "the atom (and its neighbours), its shortest and longest bonds in Å, C_Q in MHz in r²SCAN, LAK, HSE06 and semicore r²SCAN, and η in r²SCAN", "rows": ["24 (4 O) 1.83 1.87 -12.6 -12.6 -13.1 -14.0 0.81", "25 (4 O) 1.84 1.92 23.7 23.7 24.4 26.0 0.69", "26 (4 O) 1.85 1.91 13.6 13.6 14.0 14.9 0.82", "27 (4 O) 1.82 1.89 -15.7 -15.7 -16.4 -17.1 0.75", "28 (5 O) 1.86 1.98 -11.0 -11.1 -11.5 -11.9 0.69", "29 (5 O) 1.86 2.18 24.7 25.2 25.7 26.0 0.47", "30 (5 O) 1.89 2.13 -22.2 -22.5 -23.0 -23.6 0.54", "31 (4 O) 1.78 1.90 -21.8 -21.8 -22.6 -23.2 0.46", "32 (5 O) 1.81 2.12 -22.3 -22.4 -23.2 -24.1 0.15", "33 (4 O) 1.83 1.90 21.4 21.4 22.4 23.4 0.86", "34 (4 O) 1.82 1.92 16.4 16.7 17.1 17.5 0.16", "35 (4 O) 1.81 1.89 -20.6 -20.6 -21.4 -22.2 0.63", "36 (4 O) 1.80 1.89 17.0 17.2 17.9 18.6 0.93", "37 (4 O) 1.80 1.88 13.9 13.9 14.6 15.3 0.68", "38 (5 O) 1.91 1.98 20.3 20.3 20.9 22.3 0.36", "39 (4 O) 1.77 1.92 28.2 28.2 29.5 30.3 0.55", "40 (5 O) 1.81 2.14 -24.4 -24.7 -25.6 -26.6 0.44", "41 (4 O) 1.84 1.91 18.0 18.1 18.7 19.5 0.66", "42 (4 O) 1.82 1.86 15.4 15.3 15.9 17.1 0.68", "43 (4 O) 1.81 1.94 -24.4 -24.5 -25.7 -26.6 0.85", "44 (4 O) 1.80 1.89 15.9 16.0 16.6 17.4 0.35", "45 (5 O) 1.86 2.11 24.6 24.7 25.5 27.1 0.83", "46 (5 O) 1.82 2.08 -15.4 -15.5 -16.1 -16.5 0.84", "47 (4 O) 1.80 1.92 -15.8 -15.9 -16.4 -17.4 0.98"], "mean_size_of_C_Q_MHz": {"all": {"r²SCAN": 19.1, "LAK": 19.2, "HSE06": 19.9, "semicore r²SCAN": 20.8}, "the 16 with 4 O": {"r²SCAN": 18.4, "LAK": 18.5, "HSE06": 19.2, "semicore r²SCAN": 20.0}, "the 8 with 5 O": {"r²SCAN": 20.6, "LAK": 20.8, "HSE06": 21.4, "semicore r²SCAN": 22.3}}}, "⁶⁷Zn": {"columns": "the atom (and its neighbours), its shortest and longest bonds in Å, C_Q in MHz in r²SCAN, LAK, HSE06 and semicore r²SCAN, and η in r²SCAN", "rows": ["48 (4 O) 1.90 2.01 19.5 19.8 19.6 19.5 0.36", "49 (4 O) 1.96 2.07 14.5 14.7 14.9 15.5 0.90", "50 (4 O) 1.90 2.01 -17.7 -17.8 -18.4 -17.5 0.49", "51 (4 O) 1.92 2.15 13.6 14.0 14.2 13.2 0.70", "52 (4 O) 1.95 2.07 20.9 21.3 21.2 21.0 0.73", "53 (4 O) 1.87 2.13 25.1 25.5 25.8 26.3 0.83", "54 (4 O) 2.00 2.10 15.5 15.9 15.7 15.6 0.53", "55 (4 O) 1.87 2.14 30.2 30.8 30.7 30.4 0.77", "56 (5 O) 1.92 2.10 23.0 23.6 23.2 23.5 0.43", "57 (4 O) 1.94 2.04 26.3 26.7 26.8 27.1 0.65", "58 (4 O) 1.91 2.16 18.7 19.0 18.9 19.3 0.02", "59 (5 O) 1.99 2.35 22.7 23.2 22.8 23.3 0.58", "60 (4 O) 1.91 2.08 -17.5 -17.6 -18.5 -18.8 0.84", "61 (4 O) 1.95 2.05 20.8 21.2 21.2 21.8 0.65", "62 (4 O) 1.92 2.12 25.0 25.3 25.3 26.2 0.55", "63 (4 O) 1.91 2.11 24.1 24.4 24.6 24.3 0.43", "64 (4 O) 1.91 2.09 24.6 25.1 25.0 25.9 0.55", "65 (4 O) 1.90 2.19 -31.6 -32.1 -32.9 -32.2 0.72", "66 (4 O) 1.90 2.04 17.5 17.6 17.7 17.9 0.38", "67 (5 O) 1.98 2.34 -22.8 -23.3 -23.4 -24.0 0.71", "68 (4 O) 1.93 2.04 16.0 16.3 16.3 16.7 0.84", "69 (4 O) 1.94 2.01 17.9 18.5 18.4 18.0 0.37", "70 (4 O) 1.89 2.22 42.6 43.4 42.9 44.8 0.48", "71 (4 O) 1.87 2.12 30.7 31.1 31.2 31.4 0.73"], "mean_size_of_C_Q_MHz": {"all": {"r²SCAN": 22.4, "LAK": 22.8, "HSE06": 22.9, "semicore r²SCAN": 23.1}, "the 21 with 4 O": {"r²SCAN": 22.4, "LAK": 22.8, "HSE06": 22.9, "semicore r²SCAN": 23.0}, "the 3 with 5 O": {"r²SCAN": 22.8, "LAK": 23.3, "HSE06": 23.1, "semicore r²SCAN": 23.6}}}, "¹⁷O": {"columns": "the atom (and its neighbours), its shortest and longest bonds in Å, C_Q in MHz in r²SCAN, LAK, HSE06 and semicore r²SCAN, and η in r²SCAN", "rows": ["72 (Ga3) 1.87 1.89 5.04 4.77 5.20 5.05 0.36", "73 (InGaZn) 1.91 2.08 -3.53 -3.33 -3.74 -3.54 0.86", "74 (In2Ga) 1.85 2.14 5.22 4.94 5.44 5.22 0.70", "75 (Ga3) 1.83 1.89 5.49 5.09 5.72 5.51 0.52", "76 (InGa2) 1.84 2.09 5.45 5.03 5.71 5.47 0.28", "77 (InGaZn2) 1.84 2.52 -2.61 -2.51 -2.71 -2.64 0.58", "78 (In2Ga2) 1.85 2.31 2.67 2.51 2.72 2.68 0.60", "79 (GaZn2) 1.77 1.91 4.04 3.64 4.25 4.05 0.88", "80 (In2Ga) 1.80 2.19 4.10 3.79 4.30 4.11 0.26", "81 (In2GaZn) 1.94 2.36 1.59 1.53 1.59 1.57 0.81", "82 (In2GaZn) 1.89 2.28 -1.46 -1.33 -1.60 -1.47 0.45", "83 (GaZn2) 1.81 2.02 4.34 4.03 4.49 4.34 0.62", "84 (In2Zn) 1.91 2.16 2.19 1.94 2.38 2.20 0.87", "85 (GaZn3) 1.92 2.13 1.23 1.12 1.31 1.23 0.51", "86 (Ga3) 1.84 1.89 4.78 4.47 4.98 4.80 0.35", "87 (In3Ga) 1.98 2.25 1.06 -1.09 1.06 1.05 0.97", "88 (InGaZn) 1.86 2.08 2.90 2.63 3.10 2.92 0.73", "89 (In2Ga2) 1.90 2.30 -1.22 -1.13 -1.24 -1.21 0.32", "90 (In2Ga2) 1.85 2.49 3.26 3.02 3.44 3.26 0.56", "91 (InGa2) 1.88 2.17 4.78 4.50 4.94 4.78 0.47", "92 (In2Zn2) 1.95 2.24 -2.71 -2.58 -2.79 -2.68 0.18", "93 (InGaZn) 1.82 2.11 4.74 4.50 4.90 4.75 0.42", "94 (InZn3) 1.94 2.22 -1.52 1.44 -1.66 -1.54 0.92", "95 (Ga3) 1.83 2.08 3.92 3.76 4.04 3.93 0.75", "96 (GaZn3) 1.95 2.15 -3.23 -3.23 -3.25 -3.24 0.70", "97 (InGa2Zn) 1.88 2.34 -3.02 -2.88 -3.16 -3.02 0.56", "98 (Ga2Zn2) 1.87 2.16 -2.52 -2.34 -2.70 -2.52 0.44", "99 (In2GaZn) 1.81 2.45 2.45 2.24 2.60 2.46 0.44", "100 (In2Zn2) 2.05 2.13 2.66 2.57 2.70 2.65 0.63", "101 (In3Zn) 1.94 2.33 2.01 1.88 2.09 1.97 0.42", "102 (Ga2Zn) 1.84 2.02 2.97 2.83 3.04 2.98 0.71", "103 (In2GaZn) 1.81 2.37 -4.78 -4.54 -4.94 -4.79 0.51", "104 (InGaZn) 1.87 2.11 6.32 5.99 6.51 6.32 0.40", "105 (In2Zn) 1.94 2.07 3.74 3.39 3.95 3.74 0.53", "106 (In2Zn) 1.90 2.10 5.69 5.24 5.99 5.67 0.95", "107 (Ga2) 1.80 1.80 -3.97 -3.69 -4.19 -3.99 0.91", "108 (InGa2) 1.80 2.16 4.62 4.26 4.80 4.62 0.81", "109 (InGa2) 1.83 2.07 4.52 4.23 4.73 4.53 0.52", "110 (InGaZn) 1.84 2.09 3.96 3.76 4.10 3.95 0.83", "111 (GaZn3) 1.89 2.14 -3.27 -3.14 -3.37 -3.28 0.40", "112 (In2Ga2) 1.92 2.38 -2.37 -2.26 -2.42 -2.37 0.48", "113 (InGaZn) 1.81 2.16 4.05 -3.69 4.28 4.05 0.97", "114 (GaZn3) 1.82 2.35 3.35 3.13 3.45 3.33 0.50", "115 (InGaZn2) 1.88 2.39 -1.11 -1.06 -1.15 -1.12 0.76", "116 (InGaZn) 1.86 2.04 4.48 4.10 4.73 4.48 0.84", "117 (InGa2Zn) 1.85 2.34 3.62 3.48 3.73 3.63 0.43", "118 (InGaZn) 1.82 2.10 5.36 4.97 5.60 5.36 0.07", "119 (Ga3) 1.83 1.95 3.61 3.42 3.76 3.62 0.89", "120 (In3Zn) 2.09 2.35 -3.58 -3.25 -3.84 -3.57 0.38", "121 (In2Ga) 1.85 2.14 4.25 4.00 4.43 4.25 0.77", "122 (InGa2) 1.82 2.31 -4.06 -3.81 -4.24 -4.08 0.89", "123 (In2Zn) 1.87 2.15 2.67 2.41 2.81 2.68 0.07", "124 (In2Ga) 1.84 2.14 6.09 5.66 6.35 6.09 0.08", "125 (InGa2Zn) 1.87 2.22 4.02 3.80 4.19 4.04 0.79", "126 (In2Ga) 1.97 2.16 3.28 3.06 3.46 3.29 0.64", "127 (InGa2Zn) 1.87 2.23 2.90 2.79 2.87 2.89 0.73", "128 (InGa2) 1.83 2.14 6.50 6.07 6.74 6.52 0.18", "129 (InGaZn2) 1.89 2.37 -1.60 -1.52 -1.68 -1.61 0.95", "130 (Zn3) 1.87 1.91 4.88 4.52 5.07 4.88 0.08", "131 (In2Zn) 2.01 2.05 -4.09 -3.77 -4.35 -4.09 0.97", "132 (InZn3) 2.01 2.19 -2.17 -2.13 -2.14 -2.15 0.56", "133 (In2Zn) 1.95 2.11 4.83 4.62 4.96 4.81 0.41", "134 (In2Zn) 1.95 2.13 5.26 4.82 5.54 5.27 0.30", "135 (InGa2Zn) 1.91 2.25 -2.23 -2.16 -2.31 -2.24 0.94", "136 (In3) 2.06 2.17 6.16 5.71 6.46 6.15 0.37", "137 (InGaZn2) 1.87 2.30 -2.26 -2.16 -2.36 -2.27 0.39", "138 (InGaZn) 1.83 2.04 4.80 4.32 5.09 4.81 0.40", "139 (InGaZn) 1.82 2.06 6.23 5.81 6.45 6.24 0.51", "140 (In2Zn2) 1.98 2.27 -1.19 -1.18 1.21 -1.19 0.93", "141 (In2Zn2) 1.97 2.19 -1.88 -1.84 -1.99 -1.88 0.45", "142 (In3Ga) 1.89 2.27 2.00 1.89 -2.10 1.99 0.99", "143 (InGaZn) 1.85 2.07 4.43 4.10 4.62 4.44 0.16", "144 (Ga3) 1.86 1.93 6.42 6.12 6.53 6.44 0.16", "145 (In2Ga) 1.86 2.26 5.24 5.04 5.38 5.24 0.36", "146 (In3) 2.11 2.13 5.71 5.34 5.94 5.69 0.10", "147 (In2Zn2) 2.00 2.18 1.72 1.65 1.82 1.72 0.76", "148 (In3Zn) 2.07 2.17 1.60 1.48 1.77 1.60 0.71", "149 (Ga2Zn) 1.84 1.99 4.23 3.99 4.37 4.23 0.56", "150 (InGaZn) 1.85 2.15 4.50 4.21 4.69 4.51 0.10", "151 (InGa2) 1.78 2.11 5.30 5.04 5.45 5.31 0.48", "152 (In3Ga) 2.14 2.22 1.31 1.21 -1.45 -1.32 1.00", "153 (In2Zn) 1.92 2.09 5.30 4.87 5.54 5.30 0.30", "154 (In2GaZn) 1.90 2.35 1.95 1.86 2.08 1.98 0.23", "155 (Zn4) 1.87 1.94 0.67 0.66 0.67 0.66 0.66", "156 (InGa2) 1.86 2.34 4.62 4.36 4.71 4.63 0.62", "157 (In3) 2.07 2.10 4.82 4.45 5.06 4.82 0.28", "158 (In2GaZn) 1.94 2.19 0.87 0.76 0.94 0.86 0.65", "159 (InGaZn2) 1.84 2.16 -2.60 -2.44 -2.79 -2.61 0.46", "160 (InGaZn2) 1.95 2.25 1.87 1.78 1.98 1.88 0.89", "161 (InGa2) 1.90 2.17 3.56 3.35 3.75 3.57 0.69", "162 (In2Zn2) 1.91 2.34 3.73 3.41 3.95 3.73 0.11", "163 (InGaZn) 1.84 2.13 4.98 4.66 5.16 4.97 0.22", "164 (In2Zn2) 1.97 2.20 -2.56 -2.42 -2.69 -2.53 0.85", "165 (In2GaZn) 1.86 2.30 -2.00 -1.92 -2.08 -2.01 0.60", "166 (InZn3) 2.01 2.06 1.78 -1.63 1.91 1.78 0.97", "167 (InGaZn) 1.84 2.13 5.55 5.18 5.76 5.54 0.65"], "mean_size_of_C_Q_MHz": {"all": {"r²SCAN": 3.56, "LAK": 3.34, "HSE06": 3.71, "semicore r²SCAN": 3.56}, "the 51 with 3 metals": {"r²SCAN": 4.66, "LAK": 4.34, "HSE06": 4.85, "semicore r²SCAN": 4.66}, "the 44 with 4 metals": {"r²SCAN": 2.28, "LAK": 2.16, "HSE06": 2.37, "semicore r²SCAN": 2.28}}}, "run_times": ["r²SCAN ground state, with core levels and field gradients, in VASP (168 atoms): 610 s on 16 vCPUs (Intel Xeon).", "LAK ground state, with core levels and field gradients, in VASP (168 atoms): 914 s on 16 vCPUs (AMD EPYC).", "HSE06 ground state, with core levels and field gradients, in VASP (168 atoms): 3,174 s on 16 vCPUs (AMD EPYC).", "semicore r²SCAN ground state, with core levels and field gradients, in VASP (168 atoms): 2,299 s on 16 vCPUs (AMD EPYC)."]}